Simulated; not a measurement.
{"step": "CH3C(C)C(CH2)O* → CH3C(C)C(CH)O* + H*", "face": "Ru(0001)", "about": "Part of a network of reactions for the thermal atomic layer deposition of Ru on itself. The slab was cut from the crystal at rev-vdW-DF2's lattice (a = 2.711, c = 4.276 Å), and is 6.4 Å thick, with its lowest 50% of atoms held. In rev-vdW-DF2's tests of this slab with Cl, CO and an adatom, a finer k-mesh than the energies' moved an energy of adsorption by up to 0.01 eV (0.5%), a wider cell (where the site was the same) by 0.01 eV (0.6%), and more held layers by 0.07 eV (3.3%), where the percentages are of those energies' mean size.", "method": "Plane-wave PAW DFT in our DFT code. rev-vdW-DF2 made the structures and vibrations, from starts that learned potentials proposed, and r²SCAN+rVV10, optB88-vdW and RPBE are single points on those structures. optB88-vdW is close kin to rev-vdW-DF2, so their agreement shows little, and RPBE has no dispersion, so it binds large fragments too weakly. A star marks what is adsorbed. Each fragment is alone in its cell on a clean face, where a film that grows is crowded and rough. Energies are electronic, with no zero-point energy unless they say so. The slab is Ru64, with its lowest 32 atoms held, in a cell of 1.02 nm² by 25 Å, with a dipole correction. Its k-mesh is 2×2 shifted for structures and 3×3 shifted for energies, which are extrapolated from a Gaussian smearing of 0.2 eV. Each energy had a search for lower electronic states. rev-vdW-DF2's also tested for a magnet, and the other methods have spin only where it found one. Wavenumbers are with the slab held still, so by the reduced mass the stretch of a bond to one of its atoms is too low, by up to about half where that atom is much the lighter. Reactants and products are each at their lowest found, and apart, from runs that aren't among those timed here. Atoms count as bonded within 1.22 times the sum of their covalent radii plus 0.1 Å, and hollows of different stacking aren't told apart.", "search": "The learned potential PET-MAD began 18 scans and 40 guesses with the bonds half made, and refined the lowest, which it also tried at 24 other places. Another learned potential climbed from 32 copies of the lowest tops. DFT tried 3 of the lowest paths, and a lower one may exist. Moves between sites and conformers are taken to be faster than the step. One calculator jumped between all these structures, which is the likely cause of any warning on its trajectory's energy.", "known_errors": ["Against 15 barriers of small molecules on Ru, Rh, Ir and NiAl, derived from measurements (three are those of functionals that match molecular beams, one of them RPBE), the mean absolute error was 0.41 eV (46% of the mean size) in rev-vdW-DF2, 0.50 (55%) in r²SCAN+rVV10, 0.35 (39%) in optB88-vdW and 0.16 (18%) in RPBE. On average rev-vdW-DF2 put the 7 from the gas 0.56 eV (77%) too low, the 5 splittings on the surface 0.29 eV (31%) too low and the 3 recombinations 0.28 eV (22%) too high. In rev-vdW-DF2, 29 differences between them of over 0.2 eV (0.87 on average) were 58% off, and 86% had the right sign. So rev-vdW-DF2 missed our pass mark (0.2 eV and 25%, with differences under 50% off and 85% right in sign). RPBE met it. Trends between faces are barely tested. No measured case had a halogen, a precursor or a large ligand, or was on Mo or a silicide.", "A random 162 steps were searched again on PET-MAD alone, about three times as hard and from another seed. In rev-vdW-DF2 its top was over 0.1 eV lower (about 14% of a typical barrier) in 24, and that much higher in 11. Only 10 of the lower ones were converged saddles that lead to the products, and those were at most 0.5 eV lower.", "As a test of the program alone, VASP made r²SCAN+rVV10 single points on the same structures for 1099 steps of smaller fragments without spin. Its barriers differed from our DFT code's by a mean 0.004 eV (0.6% of their mean size), and by at most 0.03."], "outcome": "The top is a saddle that was converged on DFT's forces, with a negative curvature along its mode. DFT relaxations from its two sides gave the structures before and after it. Those could stop at 0.05 eV/Å, so either may be a shelf and no true minimum.", "top_above_the_reactants_eV": {"rev-vdW-DF2": 0.76, "r²SCAN+rVV10": 0.78, "optB88-vdW": 0.86, "RPBE": 0.77, "range": "0.10 eV, 13% of their mean size (0.10 eV without RPBE)"}, "reaction_energy_eV": {"rev-vdW-DF2": 0.04, "r²SCAN+rVV10": 0.07, "optB88-vdW": 0.14, "RPBE": -0.14, "range": "0.28 eV, of values near zero (0.10 eV without RPBE)", "signs": "differ, but only by RPBE's"}, "rates": {"about": "By transition-state theory, at kT/h over the highest in free energy of the top and the two sides, with no tunnelling, diffusion or count of equivalent paths. Where two fragments meet, a constant is per site, and is to be multiplied by both coverages. The adsorbate's atoms vibrate harmonically on a rigid slab, with imaginary modes and those under 50 cm⁻¹ raised to that, which understates the entropy of what is loosely bound.", "°C": [200, 300, 400], "forward": {"rev-vdW-DF2_zero_point_change_to_the_top_eV": -0.17, "rev-vdW-DF2_prefactor_over_the_top_at_300_°C_per_s": "1.1e+13", "log10_rate_constant_per_s": {"rev-vdW-DF2": [6.7, 7.8, 8.7], "r²SCAN+rVV10": [6.4, 7.6, 8.5], "optB88-vdW": [5.6, 6.9, 7.9], "RPBE": [6.6, 7.8, 8.6], "range": [1.1, 0.9, 0.8], "range_without_RPBE": [1.1, 0.9, 0.8]}}, "backward": {"rev-vdW-DF2_zero_point_change_to_the_top_eV": 0.01, "rev-vdW-DF2_prefactor_over_the_top_at_300_°C_per_s": "3.6e+12", "log10_rate_constant_per_s": {"rev-vdW-DF2": [4.8, 6.2, 7.2], "r²SCAN+rVV10": [4.8, 6.2, 7.2], "optB88-vdW": [4.8, 6.2, 7.1], "RPBE": [2.8, 4.5, 5.8], "range": [2.0, 1.7, 1.4], "range_without_RPBE": [0.0, 0.0, 0.1]}}}, "in_rev-vdW-DF2": {"apart": {"CH3C(C)C(CH2)O*": "C to 3 Ru; C to 1 Ru (×3); O to 1 Ru", "CH3C(C)C(CH)O*": "C to 3 Ru (×2); C to 1 Ru", "H*": "H to 3 Ru"}, "along_the_path": {"before": {"eV_against_the_top_on_the_structures_mesh": -0.59, "parting_C8–H9_Å": 1.13, "bonded": "C to 3 Ru; C to 1 Ru (×2); C to 2 Ru; O to 1 Ru"}, "top": {"eV_against_the_top_on_the_structures_mesh": 0.0, "parting_C8–H9_Å": 1.71, "bonded": "C to 3 Ru; C to 1 Ru (×2); C to 2 Ru; H to 1 Ru; O to 1 Ru"}, "after": {"eV_against_the_top_on_the_structures_mesh": -0.45, "parting_C8–H9_Å": 2.93, "bonded": "C to 3 Ru; C to 1 Ru (×2); C to 2 Ru; H to 3 Ru; O to 1 Ru"}}, "at_the_top": {"bonds_to_the_slab_Å": {"C1–Ru(s)": [1.97, 2.05, 2.1], "C2–Ru(s)": [2.3], "C7–Ru(s)": [2.31], "C8–Ru(s)": [2.08, 2.14], "H9–Ru(s)": [1.66], "O11–Ru(s)": [2.13]}, "own_bonds_Å": {"C1–C2": 1.42, "C2–C3": 1.5, "C2–C7": 1.51, "C7–C8": 1.49, "C7–O11": 1.29}, "bader_charge_e": -1.1, "bader_charges_e": {"C1": -0.5, "C2": -0.07, "C3": 0.04, "C7": 0.67, "C8": -0.28, "O11": -1.05}, "work_function_eV": {"clean": 5.3, "with_it": 4.84}, "d_band_centre_of_the_bonded_atoms_when_clean_eV": -1.46, "largest_move_of_a_slab_atom_Å": 0.14, "wavenumbers_cm-1": "800i 118 133 185 190 252 277 309 360 370 443 516 524 573 602 627 755 804 945 997 1011 1082 1160 1317 1340 1352 1416 1429 1821 2917 2973 2990 3028", "structure_Å": "C1 0.00 0.00 1.29; C2 -0.52 -1.00 2.16; C3 -1.47 -0.83 3.32; H4 -2.09 -1.73 3.43; H5 -2.12 0.04 3.16; H6 -0.90 -0.68 4.25; C7 0.34 -2.23 2.04; C8 1.78 -2.00 1.72; H9 2.50 -3.55 1.76; H10 2.38 -1.54 2.51; O11 -0.17 -3.42 2.17; Ru(s) -1.45 -0.89 0.06; Ru(s) -0.08 1.57 0.10; Ru(s) 1.38 -0.86 0.03; Ru(s) -0.14 -3.28 0.04; Ru(s) 2.63 -3.17 0.14"}}, "run_times": ["a search for a fragment's poses with the learned potential PET-MAD (75 atoms): 261 s on 16 vCPUs (AMD EPYC).", "a search for a step's saddles with the learned potential PET-MAD (75 atoms): 534 s on 16 vCPUs (AMD EPYC).", "rev-vdW-DF2 search for a saddle and its ends in our DFT code, with the learned potential PET-MAD choosing the steps (75 atoms): 589 s on 16 vCPUs (AMD EPYC).", "rev-vdW-DF2 relaxation of a slab in our DFT code (64 atoms): 29 s on 16 vCPUs (AMD EPYC).", "rev-vdW-DF2 single point on a slab in our DFT code, with a search for lower electronic states, 3 runs (64 to 75 atoms): 18 to 319 s each on 16 vCPUs (AMD EPYC).", "r²SCAN+rVV10 single point on a slab in our DFT code, with a search for lower electronic states, 2 runs (64 to 75 atoms): 115 to 184 s each on 16 vCPUs (AMD EPYC).", "optB88-vdW single point on a slab in our DFT code, with a search for lower electronic states, 2 runs (64 to 75 atoms): 35 to 48 s each on 16 vCPUs (AMD EPYC).", "RPBE single point on a slab in our DFT code, with a search for lower electronic states, 2 runs (64 to 75 atoms): 31 to 39 s each on 16 vCPUs (AMD EPYC).", "searches for saddles and their ends with a learned potential, and not DFT (75 atoms): 17 s on one shared H100.", "rev-vdW-DF2 force constants of an adsorbate by finite differences in our DFT code, 2 runs (75 atoms): 387 to 457 s each on 16 vCPUs (AMD EPYC)."]}